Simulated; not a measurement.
{"formula": "Y4MgRuCu2", "space_group": "R-3m", "property": "optical response and colour of a metal", "method": {"name": "r²SCAN", "program": "dft", "known_error": "In our tests on 21 metals, its reflectance near 633 nm missed the measured one by 4 percentage points in the median, but by 19 to 28 in copper, TiN and AuAl₂, and in an earlier test by 38 in VN."}, "notes": ["The spectrum is that of independent particles, without local fields or spin–orbit coupling. The free electrons' damping isn't calculated, but taken as 0.1 eV. The transitions between bands are smeared by 0.1 eV, and their lifetimes, which would smooth peaks and dips, are left out.", "A reflectance is a flat surface's at normal incidence, and the colour is that of its mirror reflection in daylight. They and ε are means over polarisations. The film is free-standing and has that mean ε, and the sunlight is AM1.5G. The sphere is far smaller than the wavelength, and a value for a range is a mean over photon energy. The dip is the lowest clear local minimum from 390 to 750 nm, and its place is only rough.", "r²SCAN puts the filled d bands of Cu too high, so any transitions from them begin too low, in a true metal by some tenths of an eV.", "The lowest plasmon is taken as the first energy at which ε₁ rises through zero with an ε₂ under 2, or under 5 if that zero is sharp. The strongest peak of energy loss can lie far higher. Over 8 eV ε₁ often grazes zero, so the plasmon can be many eV wide, and another zero could have counted. Its energy hasn't been tested against measurement."], "structure": {"cell": {"a": 4.989, "c": 24.557}, "sites": [["Y", "6c", 0, 0, 0.1334], ["Y", "6c", 0, 0, 0.3854], ["Mg", "3a", 0, 0, 0], ["Ru", "3b", 0, 0, 0.5], ["Cu", "6c", 0, 0, 0.2596]], "relaxed_in": "r²SCAN", "starting_structure": "a calculated one from the Alexandria database"}, "values": {"unscreened_plasma_energy_of_free_electrons_eV": 4.07, "least_unscreened_plasma_energy_over_polarisations_eV": 3.95, "polarisation_of_plasmon_and_onset": "none, as they are those of the mean ε", "lowest_plasmon_eV": 12.17, "interband_onset_eV": null, "reflectance_percent": {"450 nm": 48, "550 nm": 48, "633 nm": 50, "650 nm": 50}, "permittivity_at_633_nm": {"ε1": -0.49, "ε2": 16}, "dip_in_reflectance": {"wavelength_nm": 400, "reflectance_percent": 42}, "interband_ε2": {"0.5 eV": 62, "0.75 eV": 42, "1 eV": 21, "1.25 eV": 13, "1.5 eV": 13, "2 eV": 15, "3 eV": 9.9, "5 eV": 7.5}, "plasmonic_quality_−ε1/ε2_at_633_nm": 0.03, "colour_CIELAB": {"L*": 75, "a*": 1, "b*": 1, "C*": 2}, "sunlight_absorbed_by_an_opaque_piece_percent": 43, "daylight_through_a_10_nm_film_percent": 31, "width_of_hyperbolic_range_eV": 0.0, "absorption_of_a_small_sphere_in_water_um2_per_um3": {"400 to 700 nm": 20, "700 to 1350 nm": 8.3}, "mean_interband_ε2_from_800_to_2500_nm": 28}, "ground_state": {"method": "r²SCAN", "program": "dft", "energy_above_hull_meV_per_atom": 61, "magnetic_order": "none"}, "notes_on_the_results": {"notes": ["The free electrons' plasma energy is 4.07 eV (4.1 across c and 3.9 along c). The mean ε₁ first rises through zero at 1.68 eV, but with an ε₂ of 14 that is too damped to count as a plasmon. The lowest zero that is sharp, or has little loss, is the plasmon at 12.17 eV.", "The mean ε₂ of the transitions between bands is already over 1 at 0.3 eV, the lowest energy that is looked at, so no onset is given. A clear window, in which it stays under 1 just above the plasmon, is looked for only where the plasmon lies under 5 eV.", "At 633 nm, by axis, ε is −1.0 + 14i across c and 0.57 + 19i along c. Depending on the polarisation, it reflects 49% across c and 53% along c, a contrast of 4 points.", "The absorption of a small sphere of it in water has no strong, clear peak between 0.5 and 5 eV, but rises to 71 μm² per μm³ by 5 eV. The sphere's plasmon needs ε₁ near −3.5 and a small ε₂.", "From 1.28 eV to 2.28 eV, ε₁ is negative for one polarisation and positive for another, and that is the widest of several such stretches. But to count as hyperbolic it has to be larger in size than ε₂ in both, and no such range is 0.05 eV wide. Within that stretch it comes nearest at 1.65 eV, where ε is −2.7 + 12i across c and 3.6 + 16i along c."]}, "run_times": {"this_property": ["r²SCAN single point with independent-particle optics (8 atoms, 392 k-points, 131 bands, k·p interpolation between the k-points): 79 s on 4 vCPUs (AMD EPYC)."]}}